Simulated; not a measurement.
{"formula": "BaGeSiS4", "space_group": "P2_1/m", "property": "point defect", "of": {"defect": "P on Si's site"}, "method": {"name": "r²SCAN+rVV10 supercell at one k-point, searched from several starting structures in PBEsol, corrected for its size, and set against HSE06's band edges", "program": "VASP 6.6.1, with our DFT code for the band edges and the permittivity, and pydefect 0.10.1 for the correction", "known_error": "Twenty donors' levels were 0.15 eV from measured ones on average, but the seven deeper than 0.1 eV were 0.4 off and the worst 1.4; formation energies were 0.5 eV off for Schottky and Frenkel pairs, nearly all in halides, and a like calculation of neutral oxygen vacancies was 0.8 eV off."}, "notes": ["Charges from +1 to −1 were calculated, in a supercell of 56 atoms whose images lie 11.0 Å apart. There, at one k-point, VASP relaxed ten defect structures with PBEsol, and then, with r²SCAN+rVV10, the best at each charge that the defect held. A relaxation stops, often at its first step in the second functional, once it is predicted to gain under 4 meV more in the first or 8 meV in the second, and that gain is counted. One that runs out of steps may have up to 50 meV left. The size correction (after Kumagai and Oba) uses a static permittivity of 7.6 to 13.4 by axis.", "The remaining notes are on the crystal's structure and ground state.", "The gap in r²SCAN+rVV10 is typically 20 to 30% too narrow, by our tests."], "caution": "Some of these results are doubtful; see the notes after them.", "structure": {"cell": {"a": 7.4, "b": 6.544, "c": 7.726, "beta": 108.05}, "sites": [["Ba", "2e", 0.0119, 0.25, 0.2468], ["Ge", "2e", 0.4877, 0.25, 0.2361], ["Si", "2e", 0.3089, 0.25, 0.7722], ["S", "2e", 0.0718, 0.25, 0.8645], ["S", "2e", 0.585, 0.25, 0.9694], ["S", "4f", 0.2857, 0.5049, 0.5933]], "relaxed_in": "r²SCAN+rVV10", "starting_structure": "a calculated one from the Alexandria database"}, "values": {"host_band_gap_eV": 3.4, "stable_charges": [1, -1], "transition_levels": [{"charges": "+1/-1", "above_valence_band_eV": 1.82, "below_conduction_band_eV": 1.58}], "formation_energy_with_fermi_level_at_valence_band_top_eV": {"+1": -0.58, "0": 1.66, "-1": 3.06}, "formation_energy_with_fermi_level_in_mid_gap_eV": 1.12, "growth_for_these_energies": {"favours_the_defect": "most", "chemical_potentials_from_elements_at_0_K_eV": {"P": -0.24, "Si": -1.15}, "in_equilibrium_with": ["the phases into which the crystal would decompose, in its place", "elemental Ge", "solid BaGe₂S₅ from the Materials Project", "solid BaSi₂S₅ (structure by analogy)", "solid Ba₂P₂S₆ from the Materials Project"]}, "capture_of_a_carrier": {"charge_before": 0, "captures": "electron", "zero_phonon_line_eV": 2.0, "relaxation_energy_eV": 0.94, "mean_phonon_energy_meV": 25, "huang_rhys_factor": 37.5, "classical_barrier_to_nonradiative_capture_eV": 0.3, "emission_peak_if_radiative_eV": 1.07, "emission_width_at_300_K_eV": 0.54}}, "ground_state": {"method": "r²SCAN+rVV10", "program": "our DFT code", "energy_above_hull_meV_per_atom": 30, "magnetic_order": "none"}, "notes_on_the_results": {"notes": ["Aligned by the mean electrostatic potential, HSE06's valence-band top lies 0.39 eV below r²SCAN+rVV10's, and its conduction-band bottom 0.25 eV above r²SCAN+rVV10's, whose gap is 2.76 eV with the supercell's settings. Unless it is said below, a deep level stays put while those edges move, so its depth changes by that edge's shift.", "The level (+1/−1) takes more than one electron at once (negative U), and there the charge 0 lies 0.42 eV higher.", "At a charge of +1, it has 4 S at 2.01 to 2.06 Å, where Si had 4 S at 2.09 to 2.14 Å. At a charge of −1, it has 3 S at 2.06 to 2.16 Å, where Si had 4 S at 2.09 to 2.14 Å, and lies 0.7 Å off the site, and one Ge atom has moved 1.2 Å towards the defect's site.", "These energies put the crystal 30 meV per atom above its competing phases, so the chemical potentials are those at which those phases coexist.", "At a charge of 0 the defect can capture an electron from the conduction-band bottom, which frees 2.00 eV. The atoms then move, by 5.9 amu^½ Å in mass-weighted distance, and give 0.94 eV to phonons, so the emission peaks at 1.07 eV. Of that relaxation, 0.20 eV is the correction for the cell's size, mostly for the ions' polarisation beyond it. The motion and its forces are only those within the cell. By the forces that set off that motion, the phonons' mean energy is 25 meV, and so the Huang–Rhys factor is 38. That makes the band 0.36 eV wide at half its height in the cold, and 0.54 eV at 300 K. The two states' parabolas cross 0.30 eV up, which is the classical barrier to capture without light. Any error in HSE06's gap passes into these energies. This capture is at the level (0/−1), 1.40 eV above the valence-band top and 2.00 eV below the conduction-band bottom. That isn't among the levels above, since the state at a charge of 0 misses being stable by 0.42 eV where it comes nearest. In that state, with one unpaired electron and 80% of the atoms' spin on one P and two S, it has 3 S at 2.04 to 2.08 Å, where Si had 4 S at 2.09 to 2.14 Å, and lies 0.4 Å off the site, and one Ge atom has moved 1.1 Å towards the defect's site. Stiff modes rule the phonons' mean energy, so the Huang–Rhys factor is a lower bound. The electron is taken from its band's edge, though by this method it first traps itself in this crystal, by 0.25 eV, which would lower the zero-phonon line by as much. In our tests in GaN, this method's emission peaks were 0.15 to 0.9 eV too low.", "With the Fermi level less than 0.58 eV above the valence-band top, or less than 0.34 eV below the conduction-band bottom, its energy is below zero, so it would form until it had pushed the Fermi level back.", "Only the nearest neighbours are listed, so longer bonds may be left out. HSE06 often makes so wide a gap too narrow, by a few tenths of an eV or, in the widest, by over 2 eV, so levels may lie further from one edge or both than is given, and one just inside the true gap may be missed. The edges' error also passes into the formation energies of charged states, and of those with a shallow or localised carrier."]}, "run_times": {"this_property": ["Our DFT code, r²SCAN single point (14 atoms, 24 k-points): 8 s on 4 vCPUs (Intel Xeon).", "Our DFT code, r²SCAN single point (14 atoms, 120 k-points): 7 s on 16 vCPUs (Intel Xeon).", "Our DFT code, r²SCAN single point with band energies, 2 runs (14 atoms, 24 k-points): 7 s (bands at 40 k-points) and 20 s (bands at 85 k-points) on 16 vCPUs (Intel Xeon).", "Our DFT code, r²SCAN single point with band energies, 3 runs (14 atoms): from 15 s (24 k-points, bands at 20 k-points) to 22 s (24 k-points, bands at 36 k-points) on 4 vCPUs (Intel Xeon), summing to 54 s.", "Our DFT code, HSE06 single point with band energies (14 atoms, 24 k-points, bands at 4 k-points): 6.1 min on 16 vCPUs (Intel Xeon).", "Our DFT code, r²SCAN DFPT Γ-point phonons, permittivity and Born charges with their ground state (14 atoms, 40 k-points, 144-point k-mesh for the field's response in a reduced basis): 6.1 min on 16 vCPUs (Intel Xeon).", "pydefect, finite-size charge corrections, 11 runs: 2 to 3 s each on 4 vCPUs (Intel Xeon), summing to 26 s.", "Its runs, timed or not, include those on the perfect crystal, and any on an element, but not those behind its hull of competing phases."]}}